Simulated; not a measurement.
{"material": "amorphous Si₅₈N₃₀H₁₂ at 2.165 g/cm³", "nominal_atomic_percent": {"H": 12.0, "N": 30.0, "Si": 58.0}, "how_its_cells_were_made": "Learned potentials (NEPs) cooled 6 melts of about 110 atoms (starting temperature 3400 to 3900 K) at 7.4 to 140 K/ps, at the stated density. Of several coolings of each, the amorphous one of lowest energy was annealed by the learned potential PET-MAD. The amorphous ones were 6 from NEP89. VASP, in r²SCAN+rVV10 without spin, then relaxed each glass's atoms at 0 K. Springs hindered gas molecules from forming while it was hot. The density is an input. So fast a quench leaves far more dangling bonds than a real film has, and the composition may really crystallise or unmix.", "cell": "Number 6 of 6. One cell's values scatter about the glass's.", "atoms_in_the_cell": {"H": 13, "N": 33, "Si": 64}, "structure": {"method": "A learned potential's quench, last relaxed in r²SCAN+rVV10 by our DFT code.", "cubic_cell_side_angstrom": 12.035, "positions_angstrom": {"H": [[11.53, 9.84, 9.16], [11.6, 0.13, 11.88], [0.17, 7.63, 7.02], [9.9, 4.2, 5.48], [4.91, 11.02, 0.68], [5.06, 1.49, 2.4], [2.23, 4.59, 2.91], [4.36, 4.19, 8.87], [5.59, 3.7, 3.57], [2.98, 5.87, 9.89], [4.46, 2.12, 5.17], [5.33, 4.35, 11.17], [7.89, 4.36, 9.18]], "N": [[1.93, 2.04, 6.08], [0.1, 5.44, 11.31], [0.16, 4.06, 1.25], [1.21, 2.72, 10.98], [11.44, 3.47, 8.98], [1.72, 7.09, 3.35], [11.16, 7.89, 4.4], [11.72, 0.46, 5.98], [0.51, 8.21, 10.91], [0.42, 10.08, 1.17], [3.37, 1.05, 10.39], [0.21, 4.5, 6.45], [2.98, 4.26, 5.58], [1.72, 8.76, 5.48], [1.46, 10.93, 10.56], [11.41, 5.22, 3.56], [11.87, 2.87, 4.16], [10.31, 3.01, 11.35], [0.52, 0.2, 3.24], [10.15, 2.5, 2.12], [2.01, 3.88, 8.34], [4.73, 3.97, 3.09], [10.18, 7.04, 9.79], [1.16, 1.17, 8.61], [0.56, 6.13, 8.81], [1.85, 9.25, 8.24], [2.67, 6.51, 7.23], [2.73, 2.04, 3.24], [10.08, 8.91, 11.99], [11.77, 7.17, 1.5], [8.89, 4.51, 9.24], [3.75, 2.75, 0.58], [1.94, 0.58, 0.84]], "Si": [[2.11, 0.51, 2.62], [1.75, 3.7, 6.64], [11.85, 6.73, 10.21], [8.24, 6.74, 6.7], [3.08, 2.62, 4.89], [11.61, 1.16, 4.39], [8.35, 1.35, 8.75], [9.54, 5.96, 8.49], [9.58, 10.99, 2.72], [5.34, 2.98, 11.79], [9.3, 2.37, 0.58], [7.12, 7.02, 11.58], [0.98, 2.76, 9.25], [4.07, 2.59, 2.28], [7.19, 3.25, 1.36], [2.19, 5.6, 8.68], [11.98, 10.61, 2.83], [5.11, 1.34, 10.02], [1.17, 0.69, 6.9], [2.73, 8.29, 4.13], [0.84, 11.44, 0.09], [11.74, 8.59, 0.44], [6.06, 6.58, 9.39], [2.27, 0.05, 9.45], [7.55, 7.29, 3.2], [7.2, 12.0, 2.2], [9.04, 11.23, 7.8], [2.5, 10.8, 7.51], [6.97, 5.65, 1.52], [7.25, 1.81, 3.61], [8.0, 9.77, 9.35], [3.9, 5.65, 6.23], [9.4, 7.88, 4.82], [11.4, 3.64, 2.65], [9.84, 3.12, 9.65], [11.56, 4.96, 7.99], [7.08, 11.93, 10.19], [11.97, 6.86, 3.26], [9.55, 1.3, 3.3], [2.47, 5.91, 2.25], [3.47, 10.58, 3.45], [5.68, 9.14, 6.11], [4.21, 10.99, 5.78], [5.44, 4.68, 7.96], [5.41, 10.44, 1.97], [4.81, 5.7, 2.63], [11.32, 4.28, 5.04], [11.91, 3.71, 11.62], [9.16, 8.08, 10.73], [4.87, 7.21, 4.63], [6.17, 2.22, 7.91], [2.55, 1.83, 11.76], [0.59, 5.74, 0.87], [8.34, 0.14, 0.12], [6.95, 8.72, 1.32], [0.11, 9.28, 4.93], [8.93, 9.97, 0.77], [7.34, 10.91, 6.1], [6.89, 8.22, 7.96], [5.96, 0.76, 5.85], [1.61, 7.95, 7.04], [0.84, 9.52, 9.71], [9.12, 10.26, 4.84], [10.91, 10.91, 6.22]]}}, "density": {"method": "It's an input.", "g_per_cm3": 2.17}, "pressure": {"method": "The static pressure at that density, in r²SCAN+rVV10 by our DFT code.", "known_error": "It was within 1.5 GPa of VASP's in 19 films. It depends on the quench, and isn't a prediction of a deposited film's stress.", "gpa": -5.3}, "thermal_conductivity": {"method": "Calculated by the harmonic theory of Allen and Feldman, in r²SCAN+rVV10 without spin, by our plane-wave PAW DFT code. That relaxed the cell's atoms again at its volume, to 0.003 eV/Å, and found its force constants by perturbation theory, at 500 eV and the k-point (¼, ¼, ¼). They were interpolated to 4×4×4 wavevectors. The long-ranged forces of the Born charges are left out in this cell, where the filled and empty levels at that k-point, which may be a defect's, lie within 0.5 eV, and the levels there are smeared by 0.05 eV. A mode's diffusivity sums its couplings to the others by the heat flux, and we gave that sum's delta function a Gaussian's standard deviation of 1.3 meV, which is four spacings of the lower half of the modes. The modes have Bose–Einstein statistics, and the structure is frozen at every temperature. Anharmonicity, the long free paths of sound waves, any electrons' heat and a film's interfaces are left out.", "known_error": "It failed its check, and can read far too low. For 17 films of silicon nitride, silicon and carbon at room temperature, it gave a median 0.7 of the measured value, and 0.4 to 1.0 for eight in ten. It told them apart no better than one constant does. Hydrogenated silicon came out at a third of the measured value, and a bulk diamond-like carbon at under a tenth. Three carbon films read 0.8 to 1.5 at room temperature, and 0.4 to 0.9 at 100 K.", "cautions": ["Some of these results are doubtful; see the notes after them."], "at_300_k_w_per_m_k": 0.789, "along_x_y_and_z_at_300_k_w_per_m_k": [0.552, 0.896, 0.919], "by_temperature_w_per_m_k": {"100 K": 0.404, "150 K": 0.568, "200 K": 0.673, "250 K": 0.742, "300 K": 0.789, "400 K": 0.847, "500 K": 0.879, "600 K": 0.899}, "notes_on_the_results": {"cautions": ["In this cell, halving or doubling the Gaussian changes the value at 100 K by 13%."]}}, "run_times": ["r²SCAN+rVV10 relaxation, perturbation theory and Allen–Feldman sums in our DFT code (110 atoms): 747 s on 16 vCPUs (AMD EPYC)."]}